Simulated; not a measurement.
{"formula": "SnCl2F2", "space_group": "P-1", "property": "band gap", "method": {"name": "HSE06, without phonons or spin–orbit coupling, but for the values that name the coupling", "program": "dft"}, "notes": ["The change that spin–orbit coupling makes to the gap is from HSE06 made self-consistent with it.", "Coordinates of k are in the reciprocal axes of the conventional cell."], "structure": {"cell": {"a": 5.14, "b": 5.654, "c": 8.382, "alpha": 105.49, "beta": 103.62, "gamma": 99.46}, "sites": [["Sn", "2i", 0.1819, 0.4262, 0.3573], ["Cl", "2i", 0.1317, 0.9439, 0.8158], ["Cl", "2i", 0.3227, 0.6077, 0.1682], ["F", "2i", 0.0837, 0.3566, 0.5748], ["F", "2i", 0.5166, 0.2837, 0.4356]], "relaxed_in": "r²SCAN+rVV10", "starting_structure": "a calculated one from the Alexandria database"}, "values": {"band_gap_eV": 4.01, "gap_type": "indirect, but nearly direct", "valence_top_at": "zone-boundary point k = (0, 0, 0.5)", "conduction_bottom_at": "Γ", "least_direct_gap_eV": 4.03, "least_direct_gap_at": "Γ", "band_gap_with_spin_orbit_eV": 4.01, "least_direct_gap_with_spin_orbit_eV": 4.03}, "ground_state": {"method": "r²SCAN+rVV10", "program": "dft", "energy_above_hull_meV_per_atom": 37, "band_gap_eV": 3.08, "band_gap_with_spin_orbit_eV": 3.09, "magnetic_order": "none"}, "notes_on_the_results": {"notes": ["The remaining notes are on the crystal's structure and ground state.", "The crystal lies 37 meV per atom above another structure of this formula, one from our own calculations in space group C2/m."], "on_the_method": {"known_error": "In our tests on ten ionic halides to which it gave 4 to 6 eV, HSE06 was 1.1 to 2.6 eV narrower than the measured band gap."}}, "run_times": {"this_property": ["HSE06 single point with band energies, 2 runs (10 atoms): 11 s (20 k-points, bands at 1 k-point) and 12 s (30 k-points, bands at 6 k-points) on 16 vCPUs (Intel Xeon).", "HSE06+SOC single point with band energies (10 atoms, 20 k-points, bands at 1 k-point): 57 s on 16 vCPUs (Intel Xeon).", "Together these used 21 vCPU-minutes."]}}